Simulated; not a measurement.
{"formula": "LaSc2Mg", "space_group": "Immm", "property": "relaxed structure and formation energy", "method": {"name": "r²SCAN", "program": "dft", "known_error": "On alloys and other crystals with few anions or none in our tests, it missed measured formation enthalpies by 0.05 eV per atom and volumes by 1.5% on average. Its competing phases and elements may have used any of our builds. Put on one zero, their energies agreed within 0.13 meV per atom in nine of ten, but about one magnetic run in fifty ended in another state."}, "notes": ["A learned potential took the relaxation's first steps, and DFT finished it. No distortion of lower symmetry was looked for, except any that an order of spins or orbitals brings, so the crystal may be unstable against one.", "The hull is built from a list of measured and predicted phases of these elements, in the same method. Most of those were relaxed by a learned potential and then loosely by DFT, which in a few left the potential's cell as it was.", "In our tests the cohesive energies of 22 transition metals missed by 0.4 eV per atom on average, and a compound carries its elements' errors in proportion.", "The states at the Fermi level are averaged over about 0.1 eV.", "The formation energy is relative to double hcp La, hcp Sc (ferromagnetic in r²SCAN, unlike the real metal; the moments lower that metal by about 40 meV per Sc atom) and hcp Mg.", "Our list of phases has no other structure of this formula, so none was compared."], "caution": "Some of these results are doubtful; see the notes after them.", "values": {"formation_energy_eV_per_atom": 0.035, "energy_above_hull_meV_per_atom": 97, "cohesive_energy_eV_per_atom": 3.39, "band_gap_eV": 0.0, "states_at_fermi_level_per_eV_per_atom": 0.88, "unenhanced_sommerfeld_coefficient_mJ_per_K2_per_mol_of_atoms": 2.08, "density_g_per_cm3": 3.81, "volume_Å3_per_atom": 27.59, "magnetic_order": "antiferromagnetic", "kind_of_order_is_decided_in_this_method": true, "net_moment_μB_per_formula_unit": 0.0, "dimensions_of_bonding": 3, "is_polar": false, "nearest_neighbours_Å": {"Sc–Mg": 3.08, "La–Mg": 3.32}, "neighbours": {"La": "4 Mg at 3.32 Å, 8 Sc (4 at 3.49 and 4 at 3.73 Å) and 2 La at 3.63 Å", "Sc": "2 Mg at 3.08 Å, 6 Sc (4 at 3.36 and 2 at 3.63 Å) and 4 La (2 at 3.49 and 2 at 3.73 Å)", "Mg": "4 Sc at 3.08 Å, 4 La at 3.32 Å and 2 Mg at 3.63 Å"}, "lowest_mixture_of_other_formulas": [{"formula": "LaMg", "space_group": "Pm-3m", "share_of_atoms": 0.5, "formation_energy_eV_per_atom": -0.125, "structure_is_from": "the Materials Project"}, {"formula": "Sc", "share_of_atoms": 0.5}], "energy_above_that_mixture_meV_per_atom": 97}, "structure": {"cell": {"a": 3.626, "b": 5.561, "c": 10.946}, "sites": [["La", "2a", 0, 0, 0], ["Sc", "4j", 0.5, 0, 0.2729], ["Mg", "2c", 0.5, 0.5, 0]], "relaxed_in": "r²SCAN", "before_relaxation": {"source": "a calculated one from the Alexandria database", "space_group": "Immm", "cell": {"a": 3.638, "b": 5.508, "c": 10.833}, "sites": [["La", "2a", 0, 0, 0], ["Sc", "4j", 0.5, 0, 0.2705], ["Mg", "2c", 0.5, 0.5, 0]]}}, "notes_on_the_results": {"notes": ["Only some starts reach its moments, and DFT often gives such a metal moments that the real one lacks, so this one's may not be real."]}, "run_times": {"relaxation_and_ground_state": ["The learned potential PET-MAD, first guess at the structure, which DFT may not use (4 atoms): 13 s on 4 vCPUs (AMD EPYC).", "r²SCAN single point, 13 runs: from 10 s (4 atoms, 80 k-points, spin-polarised) to 35 s (8 atoms, 216 k-points, spin-polarised, light settings) on 4 vCPUs (Intel Xeon), summing to 3.9 min.", "r²SCAN single point, 8 runs (8 atoms, spin-polarised): from 6 s (240 k-points, light settings) to 60 s (1,000 k-points) on 16 vCPUs, summing to 2.4 min.", "r²SCAN relaxation (4 atoms, 432 k-points, 6 steps): 25 s on 4 vCPUs (Intel Xeon).", "r²SCAN relaxation, 2 runs (5 steps): 12 s (8 atoms, 180 k-points, spin-polarised) and 24 s (4 atoms, 2,000 k-points) on 16 vCPUs.", "r²SCAN single point with band energies (8 atoms, 1,000 k-points, bands at 202 k-points, spin-polarised): 73 s on 16 vCPUs (Intel Xeon).", "Together these used 85 vCPU-minutes."]}}